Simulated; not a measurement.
{"material": "amorphous Zr₀.₈Al₀.₂O₁.₉ on 4H-SiC", "family": "amorphous insulators on GaN and silicon carbide", "design": {"channel": "4H-SiC", "host": "Zr", "guest": "Al", "share": 0.2, "nitrogen": 0}, "what": "one periodic stack of amorphous Zr₀.₈Al₀.₂O₁.₉ and 4H-SiC(0001), with two interfaces", "formula": "Al6Zr24C120H24O69Si120", "method": "Quenched from the melt with the learned potential PET-MAD, and partly relaxed in r²SCAN with the channel's inner planes held. The barriers use this stack's line-up, HSE06 edges for the channel, and dielectric-dependent PBE0 edges for the vibrating glass. The channel is two mirrored halves, whose backs are capped with hydrogen and face each other across a gap.", "check_against_measurements": {"summary": "Barriers for holes were compared with 18 photoemission values from three groups, mostly of simple oxides on GaN. A change of insulator within one group's values was 0.63 eV off, against 1.03 eV for predicting no change, but among the metal oxides alone it was hardly better than predicting no change. Barriers for electrons failed the same check (1.6 eV off, no better than no change), and oxynitrides, the interface's own dipole and the other properties are unchecked.", "properties": {"barrier for holes": {"bar": "missed, with an error in a change of 0.63 eV, where 0.5 was allowed and predicting no change gives 1.03", "least_change_taken_as_resolved": "0.65 eV"}}, "failed": {"barrier for electrons": "an error in a change of 1.63 eV, against a bar of 0.50 and 1.60 for predicting no change"}}, "known_limit": "Against 12 measured cases on GaN and SiC, ten of this method's conduction edges were within about 0.8 eV, as often high as low. MgO's was about 3 eV too low, and that of an oxide of Al and Ti 1.5 eV too high. So a change in the barrier for electrons between insulators was no better than predicting none.", "caveats": ["By our own rule, a cell is partly crystallised if its cations' strongest Bragg peak is over half a perfect crystal's. Glassy ones have 0.15 to 0.4 of it, and some lie between.", "The hybrid's gaps of these glasses can miss those of real films by about 2 eV either way. Silica's is 9.9 eV against a measured 8.9 (Afanas'ev and Stesmans, 2000), and MgO's barriers on GaN are 2.3 eV for holes and 0.1 for electrons, against a measured 1.2 and 2.8 (Supardan and colleagues, 2019)."], "quench_ps": 13.8, "partly_crystallised": false, "strongest_bragg_peak_of_the_cations": 0.331, "barriers_ev": {"electrons": 0.158, "holes": 2.5}, "r2scan_gap_at_one_k_point_ev": 2.688, "largest_force_left_ev_angstrom": 0.073, "structure_from_learned_potential": {"lattice_angstrom": [[9.228, 5.328, 0.0], [-9.228, 5.328, 0.0], [0.0, 0.0, 43.168]], "sites_fractional": [["Si", 0.9955, 0.4957, 0.6359], ["Si", 0.1627, 0.8254, 0.6364], ["Si", 0.9968, 0.9997, 0.6369], ["Si", 0.1644, 0.3295, 0.6347], ["Si", 0.3304, 0.6645, 0.6344], ["Si", 0.3309, 0.1632, 0.6349], ["Si", 0.503, 0.4985, 0.6346], ["Si", 0.6596, 0.8272, 0.6334], ["Si", 0.496, 0.9954, 0.6335], ["Si", 0.6636, 0.3286, 0.6343], ["Si", 0.8295, 0.6623, 0.6366], ["Si", 0.831, 0.1643, 0.6352], ["C", 0.1612, 0.6613, 0.6204], ["C", 0.3278, 0.9948, 0.6207], ["C", 0.1641, 0.1626, 0.6205], ["C", 0.3338, 0.4977, 0.6211], ["C", 0.4957, 0.8308, 0.6188], ["C", 0.4979, 0.3295, 0.62], ["C", 0.6671, 0.6635, 0.6198], ["C", 0.8306, 0.9976, 0.6209], ["C", 0.6642, 0.1627, 0.6203], ["C", 0.8305, 0.4972, 0.6207], ["C", 0.9976, 0.8309, 0.6229], ["C", 0.9979, 0.3313, 0.6207], ["Si", 0.1653, 0.6657, 0.5768], ["Si", 0.3317, 0.9987, 0.5767], ["Si", 0.166, 0.1657, 0.5768], ["Si", 0.3336, 0.4997, 0.5769], ["Si", 0.4992, 0.833, 0.576], ["Si", 0.4996, 0.3328, 0.5765], ["Si", 0.667, 0.6658, 0.5764], ["Si", 0.8332, 0.0, 0.5769], ["Si", 0.6664, 0.1659, 0.5765], ["Si", 0.8329, 0.4999, 0.5769], ["Si", 0.9996, 0.8329, 0.5776], ["Si", 0.9997, 0.3333, 0.5768], ["C", 0.1667, 0.5, 0.562], ["C", 0.3333, 0.8333, 0.562], ["C", 0.1667, 1.0, 0.562], ["C", 0.3333, 0.3333, 0.562], ["C", 0.5, 0.6667, 0.562], ["C", 0.5, 0.1667, 0.562], ["C", 0.6667, 0.5, 0.562], ["C", 0.8333, 0.8333, 0.562], ["C", 0.6667, 1.0, 0.562], ["C", 0.8333, 0.3333, 0.562], ["C", 0.0, 0.6667, 0.562], ["C", 0.0, 0.1667, 0.562], ["Si", 0.1667, 0.5, 0.5182], ["Si", 0.3333, 0.8333, 0.5182], ["Si", 0.1667, 1.0, 0.5182], ["Si", 0.3333, 0.3333, 0.5182], ["Si", 0.5, 0.6667, 0.5182], ["Si", 0.5, 0.1667, 0.5182], ["Si", 0.6667, 0.5, 0.5182], ["Si", 0.8333, 0.8333, 0.5182], ["Si", 0.6667, 1.0, 0.5182], ["Si", 0.8333, 0.3333, 0.5182], ["Si", 0.0, 0.6667, 0.5182], ["Si", 0.0, 0.1667, 0.5182], ["C", 0.1667, 0.6667, 0.5036], ["C", 0.3333, 0.0, 0.5036], ["C", 0.1667, 0.1667, 0.5036], ["C", 0.3333, 0.5, 0.5036], ["C", 0.5, 0.8333, 0.5036], ["C", 0.5, 0.3333, 0.5036], ["C", 0.6667, 0.6667, 0.5036], ["C", 0.8333, 0.0, 0.5036], ["C", 0.6667, 0.1667, 0.5036], ["C", 0.8333, 0.5, 0.5036], ["C", 0.0, 0.8333, 0.5036], ["C", 0.0, 0.3333, 0.5036], ["Si", 0.1667, 0.6667, 0.4598], ["Si", 0.3333, 0.0, 0.4598], ["Si", 0.1667, 0.1667, 0.4598], ["Si", 0.3333, 0.5, 0.4598], ["Si", 0.5, 0.8333, 0.4598], ["Si", 0.5, 0.3333, 0.4598], ["Si", 0.6667, 0.6667, 0.4598], ["Si", 0.8333, 0.0, 0.4598], ["Si", 0.6667, 0.1667, 0.4598], ["Si", 0.8333, 0.5, 0.4598], ["Si", 0.0, 0.8333, 0.4598], ["Si", 0.0, 0.3333, 0.4598], ["C", 1.0, 0.5, 0.4454], ["C", 0.1667, 0.8333, 0.4454], ["C", 0.0, 0.0, 0.4454], ["C", 0.1667, 0.3333, 0.4454], ["C", 0.3333, 0.6667, 0.4454], ["C", 0.3333, 0.1667, 0.4454], ["C", 0.5, 0.5, 0.4454], ["C", 0.6667, 0.8333, 0.4454], ["C", 0.5, 1.0, 0.4454], ["C", 0.6667, 0.3333, 0.4454], ["C", 0.8333, 0.6667, 0.4454], ["C", 0.8333, 0.1667, 0.4454], ["Si", 1.0, 0.5, 0.4015], ["Si", 0.1667, 0.8333, 0.4015], ["Si", 0.0, 0.0, 0.4015], ["Si", 0.1667, 0.3333, 0.4015], ["Si", 0.3333, 0.6667, 0.4015], ["Si", 0.3333, 0.1667, 0.4015], ["Si", 0.5, 0.5, 0.4015], ["Si", 0.6667, 0.8333, 0.4015], ["Si", 0.5, 1.0, 0.4015], ["Si", 0.6667, 0.3333, 0.4015], ["Si", 0.8333, 0.6667, 0.4015], ["Si", 0.8333, 0.1667, 0.4015], ["C", 0.1667, 0.6667, 0.3869], ["C", 0.3333, 0.0, 0.3869], ["C", 0.1667, 0.1667, 0.3869], ["C", 0.3333, 0.5, 0.3869], ["C", 0.5, 0.8333, 0.3869], ["C", 0.5, 0.3333, 0.3869], ["C", 0.6667, 0.6667, 0.3869], ["C", 0.8333, 0.0, 0.3869], ["C", 0.6667, 0.1667, 0.3869], ["C", 0.8333, 0.5, 0.3869], ["C", 0.0, 0.8333, 0.3869], ["C", 0.0, 0.3333, 0.3869], ["H", 0.1667, 0.6667, 0.3621], ["H", 0.3333, 0.0, 0.3621], ["H", 0.1667, 0.1667, 0.3621], ["H", 0.3333, 0.5, 0.3621], ["H", 0.5, 0.8333, 0.3621], ["H", 0.5, 0.3333, 0.3621], ["H", 0.6667, 0.6667, 0.3621], ["H", 0.8333, 0.0, 0.3621], ["H", 0.6667, 0.1667, 0.3621], ["H", 0.8333, 0.5, 0.3621], ["H", 0.0, 0.8333, 0.3621], ["H", 0.0, 0.3333, 0.3621], ["Si", 0.0056, 0.5038, 0.0002], ["Si", 0.1704, 0.8381, 0.001], ["Si", 0.0016, 0.0051, 0.9997], ["Si", 0.171, 0.339, 0.0007], ["Si", 0.3446, 0.6746, 0.9982], ["Si", 0.3353, 0.172, 0.9993], ["Si", 0.5034, 0.5046, 0.9994], ["Si", 0.6712, 0.8411, 0.9988], ["Si", 0.5008, 0.0059, 1.0], ["Si", 0.6703, 0.3406, 0.9988], ["Si", 0.8427, 0.6729, 0.0002], ["Si", 0.8364, 0.1744, 0.0008], ["C", 0.1732, 0.6711, 0.0137], ["C", 0.3347, 0.0058, 0.0148], ["C", 0.169, 0.171, 0.014], ["C", 0.3379, 0.5046, 0.0141], ["C", 0.5057, 0.841, 0.0143], ["C", 0.5021, 0.3377, 0.0138], ["C", 0.6715, 0.6714, 0.0132], ["C", 0.8358, 0.0054, 0.0143], ["C", 0.6682, 0.1726, 0.0139], ["C", 0.8384, 0.5042, 0.0144], ["C", 0.004, 0.8394, 0.0148], ["C", 0.0051, 0.3385, 0.0152], ["Si", 0.1681, 0.6673, 0.0579], ["Si", 0.3335, 0.0011, 0.0584], ["Si", 0.167, 0.1672, 0.0581], ["Si", 0.3342, 0.5009, 0.0581], ["Si", 0.501, 0.8347, 0.058], ["Si", 0.5002, 0.334, 0.0579], ["Si", 0.6673, 0.6673, 0.0577], ["Si", 0.8333, 0.0006, 0.0581], ["Si", 0.6667, 0.1677, 0.058], ["Si", 0.8341, 0.5005, 0.0582], ["Si", 0.0005, 0.8343, 0.0584], ["Si", 0.001, 0.3343, 0.0586], ["C", 0.1667, 0.5, 0.0728], ["C", 0.3333, 0.8333, 0.0728], ["C", 0.1667, 1.0, 0.0728], ["C", 0.3333, 0.3333, 0.0728], ["C", 0.5, 0.6667, 0.0728], ["C", 0.5, 0.1667, 0.0728], ["C", 0.6667, 0.5, 0.0728], ["C", 0.8333, 0.8333, 0.0728], ["C", 0.6667, 1.0, 0.0728], ["C", 0.8333, 0.3333, 0.0728], ["C", 0.0, 0.6667, 0.0728], ["C", 0.0, 0.1667, 0.0728], ["Si", 0.1667, 0.5, 0.1167], ["Si", 0.3333, 0.8333, 0.1167], ["Si", 0.1667, 1.0, 0.1167], ["Si", 0.3333, 0.3333, 0.1167], ["Si", 0.5, 0.6667, 0.1167], ["Si", 0.5, 0.1667, 0.1167], ["Si", 0.6667, 0.5, 0.1167], ["Si", 0.8333, 0.8333, 0.1167], ["Si", 0.6667, 1.0, 0.1167], ["Si", 0.8333, 0.3333, 0.1167], ["Si", 0.0, 0.6667, 0.1167], ["Si", 0.0, 0.1667, 0.1167], ["C", 0.1667, 0.6667, 0.1313], ["C", 0.3333, 0.0, 0.1313], ["C", 0.1667, 0.1667, 0.1313], ["C", 0.3333, 0.5, 0.1313], ["C", 0.5, 0.8333, 0.1313], ["C", 0.5, 0.3333, 0.1313], ["C", 0.6667, 0.6667, 0.1313], ["C", 0.8333, 0.0, 0.1313], ["C", 0.6667, 0.1667, 0.1313], ["C", 0.8333, 0.5, 0.1313], ["C", 0.0, 0.8333, 0.1313], ["C", 0.0, 0.3333, 0.1313], ["Si", 0.1667, 0.6667, 0.175], ["Si", 0.3333, 0.0, 0.175], ["Si", 0.1667, 0.1667, 0.175], ["Si", 0.3333, 0.5, 0.175], ["Si", 0.5, 0.8333, 0.175], ["Si", 0.5, 0.3333, 0.175], ["Si", 0.6667, 0.6667, 0.175], ["Si", 0.8333, 0.0, 0.175], ["Si", 0.6667, 0.1667, 0.175], ["Si", 0.8333, 0.5, 0.175], ["Si", 0.0, 0.8333, 0.175], ["Si", 0.0, 0.3333, 0.175], ["C", 1.0, 0.5, 0.1894], ["C", 0.1667, 0.8333, 0.1894], ["C", 0.0, 0.0, 0.1894], ["C", 0.1667, 0.3333, 0.1894], ["C", 0.3333, 0.6667, 0.1894], ["C", 0.3333, 0.1667, 0.1894], ["C", 0.5, 0.5, 0.1894], ["C", 0.6667, 0.8333, 0.1894], ["C", 0.5, 1.0, 0.1894], ["C", 0.6667, 0.3333, 0.1894], ["C", 0.8333, 0.6667, 0.1894], ["C", 0.8333, 0.1667, 0.1894], ["Si", 1.0, 0.5, 0.2333], ["Si", 0.1667, 0.8333, 0.2333], ["Si", 0.0, 0.0, 0.2333], ["Si", 0.1667, 0.3333, 0.2333], ["Si", 0.3333, 0.6667, 0.2333], ["Si", 0.3333, 0.1667, 0.2333], ["Si", 0.5, 0.5, 0.2333], ["Si", 0.6667, 0.8333, 0.2333], ["Si", 0.5, 1.0, 0.2333], ["Si", 0.6667, 0.3333, 0.2333], ["Si", 0.8333, 0.6667, 0.2333], ["Si", 0.8333, 0.1667, 0.2333], ["C", 0.1667, 0.6667, 0.2479], ["C", 0.3333, 0.0, 0.2479], ["C", 0.1667, 0.1667, 0.2479], ["C", 0.3333, 0.5, 0.2479], ["C", 0.5, 0.8333, 0.2479], ["C", 0.5, 0.3333, 0.2479], ["C", 0.6667, 0.6667, 0.2479], ["C", 0.8333, 0.0, 0.2479], ["C", 0.6667, 0.1667, 0.2479], ["C", 0.8333, 0.5, 0.2479], ["C", 0.0, 0.8333, 0.2479], ["C", 0.0, 0.3333, 0.2479], ["H", 0.1667, 0.6667, 0.2727], ["H", 0.3333, 0.0, 0.2727], ["H", 0.1667, 0.1667, 0.2727], ["H", 0.3333, 0.5, 0.2727], ["H", 0.5, 0.8333, 0.2727], ["H", 0.5, 0.3333, 0.2727], ["H", 0.6667, 0.6667, 0.2727], ["H", 0.8333, 0.0, 0.2727], ["H", 0.6667, 0.1667, 0.2727], ["H", 0.8333, 0.5, 0.2727], ["H", 0.0, 0.8333, 0.2727], ["H", 0.0, 0.3333, 0.2727], ["O", 0.5168, 0.4933, 0.6729], ["Zr", 0.1203, 0.1345, 0.7806], ["O", 0.9491, 0.9563, 0.8759], ["O", 0.3312, 0.1746, 0.9604], ["O", 0.6948, 0.8073, 0.7954], ["O", 0.4416, 0.6419, 0.846], ["O", 0.9154, 0.5116, 0.8189], ["Zr", 0.1574, 0.4402, 0.7431], ["O", 0.8412, 0.0802, 0.9114], ["Zr", 0.3125, 0.6809, 0.8819], ["O", 0.8359, 0.1779, 0.6734], ["O", 0.977, 0.4891, 0.6744], ["O", 0.5078, 0.3395, 0.7202], ["O", 0.6745, 0.8404, 0.9606], ["Al", 0.5179, 0.7032, 0.935], ["Zr", 0.3297, 0.3392, 0.7008], ["O", 0.8251, 0.6495, 0.6753], ["Zr", 0.3359, 0.0011, 0.9333], ["O", 0.6749, 0.1814, 0.721], ["O", 0.1409, 0.6307, 0.7365], ["Zr", 0.9448, 0.4751, 0.8633], ["O", 0.8467, 0.5308, 0.9031], ["O", 0.6722, 0.3631, 0.9614], ["Al", 0.3473, 0.8282, 0.6923], ["Zr", 0.1637, 0.1502, 0.8664], ["O", 0.897, 0.7418, 0.8399], ["Zr", 0.0029, 0.3027, 0.9327], ["Zr", 0.0536, 0.6636, 0.928], ["O", 0.4734, 0.949, 0.7902], ["O", 0.0315, 0.121, 0.8257], ["O", 0.3179, 0.1579, 0.8996], ["Al", 0.0288, 0.8228, 0.871], ["O", 0.7009, 0.9596, 0.8452], ["O", 0.8617, 0.6776, 0.9618], ["O", 0.3559, 0.6519, 0.7873], ["O", 0.1494, 0.4975, 0.8501], ["O", 0.9671, 0.3163, 0.7222], ["Zr", 0.3396, 0.9996, 0.8194], ["O", 0.1365, 0.2555, 0.9039], ["O", 0.1619, 0.3515, 0.7847], ["O", 0.483, 0.0122, 0.9624], ["O", 0.0124, 0.5016, 0.9618], ["O", 0.7508, 0.9233, 0.7211], ["Zr", 0.3337, 0.8041, 0.7585], ["O", 0.1736, 0.3396, 0.9615], ["O", 0.3283, 0.6779, 0.6714], ["O", 0.3039, 0.3212, 0.8423], ["O", 0.6906, 0.7064, 0.9166], ["O", 0.6369, 0.8067, 0.6695], ["O", 0.5127, 0.0785, 0.9023], ["Zr", 0.8057, 0.8242, 0.7551], ["Zr", 0.3367, 0.3496, 0.9265], ["O", 0.3391, 0.5078, 0.723], ["O", 0.3708, 0.5484, 0.9104], ["Al", 0.6615, 0.5076, 0.702], ["O", 0.342, 0.172, 0.6731], ["O", 0.6647, 0.3203, 0.6725], ["Zr", 0.9407, 0.1128, 0.7081], ["O", 0.0848, 0.6889, 0.8724], ["Zr", 0.9898, 0.6512, 0.7079], ["Zr", 0.2787, 0.4743, 0.8223], ["O", 0.2678, 0.7959, 0.9142], ["O", 0.375, 0.6818, 0.9616], ["O", 0.1711, 0.8399, 0.9628], ["O", 0.479, 0.9888, 0.6718], ["O", 0.3965, 0.8607, 0.8492], ["O", 0.1816, 0.9707, 0.8514], ["O", 0.9417, 0.045, 0.7542], ["Zr", 0.9784, 0.7012, 0.7977], ["O", 0.8073, 0.4751, 0.718], ["O", 0.0216, 0.8334, 0.9126], ["O", 0.1865, 0.7965, 0.7947], ["O", 0.0646, 0.4821, 0.9059], ["O", 0.9302, 0.7205, 0.7497], ["O", 0.9729, 0.8977, 0.7924], ["Zr", 0.4953, 0.1475, 0.7067], ["O", 0.5329, 0.4072, 0.903], ["O", 0.1662, 0.3193, 0.6722], ["O", 0.2782, 0.0954, 0.7869], ["Al", 0.8205, 0.3223, 0.6986], ["O", 0.9914, 0.0125, 0.6747], ["O", 0.4539, 0.7937, 0.7228], ["Zr", 0.5507, 0.2532, 0.8788], ["Zr", 0.6634, 0.024, 0.8872], ["O", 0.9936, 0.0045, 0.9618], ["O", 0.6562, 0.653, 0.7252], ["Zr", 0.7, 0.5272, 0.9326], ["O", 0.5038, 0.5061, 0.9602], ["O", 0.4877, 0.1871, 0.8375], ["O", 0.1636, 0.2268, 0.7316], ["O", 0.3349, 0.9442, 0.7244], ["O", 0.7543, 0.2685, 0.8734], ["O", 0.5287, 0.8265, 0.9032], ["Al", 0.5921, 0.7649, 0.7073], ["Zr", 0.5189, 0.8163, 0.8177], ["O", 0.1638, 0.804, 0.6753], ["Zr", 0.869, 0.8999, 0.9257], ["Zr", 0.864, 0.9155, 0.8307], ["O", 0.8493, 0.1976, 0.9636]]}, "structure_after_r2scan": {"lattice_angstrom": [[9.228, 5.328, 0.0], [-9.228, 5.328, 0.0], [0.0, 0.0, 43.168]], "sites_fractional": [["Si", 0.995, 0.4949, 0.6357], ["Si", 0.1624, 0.8251, 0.6362], ["Si", 0.9959, 0.9989, 0.6367], ["Si", 0.1641, 0.3292, 0.6346], ["Si", 0.33, 0.6642, 0.6343], ["Si", 0.3305, 0.1627, 0.6349], ["Si", 0.5022, 0.4979, 0.6345], ["Si", 0.6591, 0.8267, 0.6335], ["Si", 0.4958, 0.9948, 0.6334], ["Si", 0.663, 0.3281, 0.6341], ["Si", 0.8289, 0.6616, 0.6363], ["Si", 0.8305, 0.1636, 0.635], ["C", 0.1609, 0.6608, 0.6203], ["C", 0.3277, 0.9946, 0.6208], ["C", 0.1636, 0.1622, 0.6206], ["C", 0.3331, 0.4975, 0.6211], ["C", 0.4957, 0.8304, 0.6189], ["C", 0.4974, 0.3291, 0.62], ["C", 0.6665, 0.6633, 0.6199], ["C", 0.8297, 0.9967, 0.621], ["C", 0.6637, 0.1624, 0.6203], ["C", 0.83, 0.4966, 0.6207], ["C", 0.9972, 0.8305, 0.623], ["C", 0.9977, 0.3307, 0.6208], ["Si", 0.1652, 0.6655, 0.5767], ["Si", 0.3316, 0.9986, 0.5767], ["Si", 0.166, 0.1655, 0.5768], ["Si", 0.3335, 0.4997, 0.5769], ["Si", 0.4991, 0.833, 0.576], ["Si", 0.4996, 0.3327, 0.5765], ["Si", 0.6669, 0.6657, 0.5765], ["Si", 0.833, 0.9998, 0.5769], ["Si", 0.6662, 0.1657, 0.5765], ["Si", 0.8328, 0.4997, 0.5768], ["Si", 0.9995, 0.8329, 0.5775], ["Si", 0.9997, 0.3332, 0.5768], ["C", 0.1667, 0.5, 0.562], ["C", 0.3333, 0.8333, 0.562], ["C", 0.1667, 1.0, 0.562], ["C", 0.3333, 0.3333, 0.562], ["C", 0.5, 0.6667, 0.562], ["C", 0.5, 0.1667, 0.562], ["C", 0.6667, 0.5, 0.562], ["C", 0.8333, 0.8333, 0.562], ["C", 0.6667, 1.0, 0.562], ["C", 0.8333, 0.3333, 0.562], ["C", 0.0, 0.6667, 0.562], ["C", 0.0, 0.1667, 0.562], ["Si", 0.1667, 0.5, 0.5182], ["Si", 0.3333, 0.8333, 0.5182], ["Si", 0.1667, 1.0, 0.5182], ["Si", 0.3333, 0.3333, 0.5182], ["Si", 0.5, 0.6667, 0.5182], ["Si", 0.5, 0.1667, 0.5182], ["Si", 0.6667, 0.5, 0.5182], ["Si", 0.8333, 0.8333, 0.5182], ["Si", 0.6667, 1.0, 0.5182], ["Si", 0.8333, 0.3333, 0.5182], ["Si", 0.0, 0.6667, 0.5182], ["Si", 0.0, 0.1667, 0.5182], ["C", 0.1667, 0.6667, 0.5036], ["C", 0.3333, 0.0, 0.5036], ["C", 0.1667, 0.1667, 0.5036], ["C", 0.3333, 0.5, 0.5036], ["C", 0.5, 0.8333, 0.5036], ["C", 0.5, 0.3333, 0.5036], ["C", 0.6667, 0.6667, 0.5036], ["C", 0.8333, 0.0, 0.5036], ["C", 0.6667, 0.1667, 0.5036], ["C", 0.8333, 0.5, 0.5036], ["C", 0.0, 0.8333, 0.5036], ["C", 0.0, 0.3333, 0.5036], ["Si", 0.1667, 0.6667, 0.4598], ["Si", 0.3333, 0.0, 0.4598], ["Si", 0.1667, 0.1667, 0.4598], ["Si", 0.3333, 0.5, 0.4598], ["Si", 0.5, 0.8333, 0.4598], ["Si", 0.5, 0.3333, 0.4598], ["Si", 0.6667, 0.6667, 0.4598], ["Si", 0.8333, 0.0, 0.4598], ["Si", 0.6667, 0.1667, 0.4598], ["Si", 0.8333, 0.5, 0.4598], ["Si", 0.0, 0.8333, 0.4598], ["Si", 0.0, 0.3333, 0.4598], ["C", 1.0, 0.5, 0.4454], ["C", 0.1667, 0.8333, 0.4454], ["C", 0.0, 0.0, 0.4454], ["C", 0.1667, 0.3333, 0.4454], ["C", 0.3333, 0.6667, 0.4454], ["C", 0.3333, 0.1667, 0.4454], ["C", 0.5, 0.5, 0.4454], ["C", 0.6667, 0.8333, 0.4454], ["C", 0.5, 1.0, 0.4454], ["C", 0.6667, 0.3333, 0.4454], ["C", 0.8333, 0.6667, 0.4454], ["C", 0.8333, 0.1667, 0.4454], ["Si", 1.0, 0.5, 0.4015], ["Si", 0.1667, 0.8333, 0.4015], ["Si", 0.0, 0.0, 0.4015], ["Si", 0.1667, 0.3333, 0.4015], ["Si", 0.3333, 0.6667, 0.4015], ["Si", 0.3333, 0.1667, 0.4015], ["Si", 0.5, 0.5, 0.4015], ["Si", 0.6667, 0.8333, 0.4015], ["Si", 0.5, 1.0, 0.4015], ["Si", 0.6667, 0.3333, 0.4015], ["Si", 0.8333, 0.6667, 0.4015], ["Si", 0.8333, 0.1667, 0.4015], ["C", 0.1667, 0.6667, 0.3869], ["C", 0.3333, 0.0, 0.3869], ["C", 0.1667, 0.1667, 0.3869], ["C", 0.3333, 0.5, 0.3869], ["C", 0.5, 0.8333, 0.3869], ["C", 0.5, 0.3333, 0.3869], ["C", 0.6667, 0.6667, 0.3869], ["C", 0.8333, 0.0, 0.3869], ["C", 0.6667, 0.1667, 0.3869], ["C", 0.8333, 0.5, 0.3869], ["C", 0.0, 0.8333, 0.3869], ["C", 0.0, 0.3333, 0.3869], ["H", 0.1667, 0.6667, 0.3621], ["H", 0.3333, 0.0, 0.3621], ["H", 0.1667, 0.1667, 0.3621], ["H", 0.3333, 0.5, 0.3621], ["H", 0.5, 0.8333, 0.3621], ["H", 0.5, 0.3333, 0.3621], ["H", 0.6667, 0.6667, 0.3621], ["H", 0.8333, 0.0, 0.3621], ["H", 0.6667, 0.1667, 0.3621], ["H", 0.8333, 0.5, 0.3621], ["H", 0.0, 0.8333, 0.3621], ["H", 0.0, 0.3333, 0.3621], ["Si", 0.0043, 0.5021, 0.0002], ["Si", 0.1688, 0.8357, 0.0008], ["Si", 0.0004, 0.003, 0.9998], ["Si", 0.1697, 0.337, 0.0009], ["Si", 0.3434, 0.6725, 0.9984], ["Si", 0.3345, 0.17, 0.9996], ["Si", 0.5018, 0.5023, 0.9997], ["Si", 0.6701, 0.8387, 0.9991], ["Si", 0.5002, 0.0037, 0.0001], ["Si", 0.6691, 0.3386, 0.9993], ["Si", 0.8406, 0.6706, 0.0005], ["Si", 0.8354, 0.1724, 0.0008], ["C", 0.1722, 0.6695, 0.0136], ["C", 0.3337, 0.0035, 0.0147], ["C", 0.168, 0.1691, 0.0141], ["C", 0.3365, 0.5029, 0.0142], ["C", 0.5047, 0.8391, 0.0144], ["C", 0.5011, 0.3359, 0.0141], ["C", 0.6701, 0.6695, 0.0134], ["C", 0.8349, 0.0038, 0.0143], ["C", 0.6674, 0.1707, 0.014], ["C", 0.8374, 0.5027, 0.0145], ["C", 0.003, 0.8375, 0.0147], ["C", 0.004, 0.3369, 0.0152], ["Si", 0.168, 0.667, 0.0578], ["Si", 0.3332, 0.0006, 0.0583], ["Si", 0.1668, 0.1668, 0.0581], ["Si", 0.3338, 0.5004, 0.0581], ["Si", 0.5009, 0.8344, 0.058], ["Si", 0.4999, 0.3336, 0.058], ["Si", 0.667, 0.6669, 0.0578], ["Si", 0.8331, 0.0003, 0.0581], ["Si", 0.6665, 0.1672, 0.058], ["Si", 0.8339, 0.5002, 0.0582], ["Si", 0.0004, 0.834, 0.0584], ["Si", 0.0009, 0.3341, 0.0586], ["C", 0.1667, 0.5, 0.0728], ["C", 0.3333, 0.8333, 0.0728], ["C", 0.1667, 1.0, 0.0728], ["C", 0.3333, 0.3333, 0.0728], ["C", 0.5, 0.6667, 0.0728], ["C", 0.5, 0.1667, 0.0728], ["C", 0.6667, 0.5, 0.0728], ["C", 0.8333, 0.8333, 0.0728], ["C", 0.6667, 1.0, 0.0728], ["C", 0.8333, 0.3333, 0.0728], ["C", 0.0, 0.6667, 0.0728], ["C", 0.0, 0.1667, 0.0728], ["Si", 0.1667, 0.5, 0.1167], ["Si", 0.3333, 0.8333, 0.1167], ["Si", 0.1667, 1.0, 0.1167], ["Si", 0.3333, 0.3333, 0.1167], ["Si", 0.5, 0.6667, 0.1167], ["Si", 0.5, 0.1667, 0.1167], ["Si", 0.6667, 0.5, 0.1167], ["Si", 0.8333, 0.8333, 0.1167], ["Si", 0.6667, 1.0, 0.1167], ["Si", 0.8333, 0.3333, 0.1167], ["Si", 0.0, 0.6667, 0.1167], ["Si", 0.0, 0.1667, 0.1167], ["C", 0.1667, 0.6667, 0.1313], ["C", 0.3333, 0.0, 0.1313], ["C", 0.1667, 0.1667, 0.1313], ["C", 0.3333, 0.5, 0.1313], ["C", 0.5, 0.8333, 0.1313], ["C", 0.5, 0.3333, 0.1313], ["C", 0.6667, 0.6667, 0.1313], ["C", 0.8333, 0.0, 0.1313], ["C", 0.6667, 0.1667, 0.1313], ["C", 0.8333, 0.5, 0.1313], ["C", 0.0, 0.8333, 0.1313], ["C", 0.0, 0.3333, 0.1313], ["Si", 0.1667, 0.6667, 0.175], ["Si", 0.3333, 0.0, 0.175], ["Si", 0.1667, 0.1667, 0.175], ["Si", 0.3333, 0.5, 0.175], ["Si", 0.5, 0.8333, 0.175], ["Si", 0.5, 0.3333, 0.175], ["Si", 0.6667, 0.6667, 0.175], ["Si", 0.8333, 0.0, 0.175], ["Si", 0.6667, 0.1667, 0.175], ["Si", 0.8333, 0.5, 0.175], ["Si", 0.0, 0.8333, 0.175], ["Si", 0.0, 0.3333, 0.175], ["C", 1.0, 0.5, 0.1894], ["C", 0.1667, 0.8333, 0.1894], ["C", 0.0, 0.0, 0.1894], ["C", 0.1667, 0.3333, 0.1894], ["C", 0.3333, 0.6667, 0.1894], ["C", 0.3333, 0.1667, 0.1894], ["C", 0.5, 0.5, 0.1894], ["C", 0.6667, 0.8333, 0.1894], ["C", 0.5, 1.0, 0.1894], ["C", 0.6667, 0.3333, 0.1894], ["C", 0.8333, 0.6667, 0.1894], ["C", 0.8333, 0.1667, 0.1894], ["Si", 1.0, 0.5, 0.2333], ["Si", 0.1667, 0.8333, 0.2333], ["Si", 0.0, 0.0, 0.2333], ["Si", 0.1667, 0.3333, 0.2333], ["Si", 0.3333, 0.6667, 0.2333], ["Si", 0.3333, 0.1667, 0.2333], ["Si", 0.5, 0.5, 0.2333], ["Si", 0.6667, 0.8333, 0.2333], ["Si", 0.5, 1.0, 0.2333], ["Si", 0.6667, 0.3333, 0.2333], ["Si", 0.8333, 0.6667, 0.2333], ["Si", 0.8333, 0.1667, 0.2333], ["C", 0.1667, 0.6667, 0.2479], ["C", 0.3333, 0.0, 0.2479], ["C", 0.1667, 0.1667, 0.2479], ["C", 0.3333, 0.5, 0.2479], ["C", 0.5, 0.8333, 0.2479], ["C", 0.5, 0.3333, 0.2479], ["C", 0.6667, 0.6667, 0.2479], ["C", 0.8333, 0.0, 0.2479], ["C", 0.6667, 0.1667, 0.2479], ["C", 0.8333, 0.5, 0.2479], ["C", 0.0, 0.8333, 0.2479], ["C", 0.0, 0.3333, 0.2479], ["H", 0.1667, 0.6667, 0.2727], ["H", 0.3333, 0.0, 0.2727], ["H", 0.1667, 0.1667, 0.2727], ["H", 0.3333, 0.5, 0.2727], ["H", 0.5, 0.8333, 0.2727], ["H", 0.5, 0.3333, 0.2727], ["H", 0.6667, 0.6667, 0.2727], ["H", 0.8333, 0.0, 0.2727], ["H", 0.6667, 0.1667, 0.2727], ["H", 0.8333, 0.5, 0.2727], ["H", 0.0, 0.8333, 0.2727], ["H", 0.0, 0.3333, 0.2727], ["O", 0.5152, 0.4918, 0.6728], ["Zr", 0.1172, 0.1304, 0.7809], ["O", 0.9455, 0.9503, 0.876], ["O", 0.3312, 0.1718, 0.9608], ["O", 0.6901, 0.8046, 0.7952], ["O", 0.4391, 0.6377, 0.8462], ["O", 0.9147, 0.5085, 0.8194], ["Zr", 0.1559, 0.438, 0.7433], ["O", 0.8359, 0.0715, 0.9117], ["Zr", 0.3099, 0.6738, 0.8824], ["O", 0.8347, 0.177, 0.6733], ["O", 0.9759, 0.4873, 0.6743], ["O", 0.5066, 0.3383, 0.7201], ["O", 0.6732, 0.8356, 0.9608], ["Al", 0.5151, 0.6965, 0.9354], ["Zr", 0.3282, 0.3376, 0.7007], ["O", 0.8242, 0.6478, 0.6751], ["Zr", 0.336, 0.9971, 0.9336], ["O", 0.6735, 0.1809, 0.7207], ["O", 0.1395, 0.6276, 0.7362], ["Zr", 0.9429, 0.4677, 0.8632], ["O", 0.8401, 0.5183, 0.9033], ["O", 0.6701, 0.3598, 0.9618], ["Al", 0.3469, 0.8275, 0.6921], ["Zr", 0.159, 0.1423, 0.867], ["O", 0.8926, 0.7363, 0.8397], ["Zr", 0.0012, 0.2982, 0.9329], ["Zr", 0.0512, 0.6579, 0.9278], ["O", 0.4683, 0.9444, 0.7905], ["O", 0.0269, 0.1131, 0.8258], ["O", 0.3135, 0.1513, 0.9], ["Al", 0.0221, 0.8151, 0.8711], ["O", 0.695, 0.9504, 0.8457], ["O", 0.8568, 0.674, 0.962], ["O", 0.3526, 0.6489, 0.7872], ["O", 0.1473, 0.4922, 0.8502], ["O", 0.965, 0.3139, 0.7223], ["Zr", 0.3351, 0.9935, 0.8198], ["O", 0.1329, 0.2486, 0.9045], ["O", 0.1597, 0.3474, 0.7849], ["O", 0.4827, 0.0081, 0.9625], ["O", 0.0102, 0.4985, 0.9619], ["O", 0.7486, 0.9224, 0.7215], ["Zr", 0.3301, 0.802, 0.7583], ["O", 0.1711, 0.3362, 0.9617], ["O", 0.3274, 0.6775, 0.6714], ["O", 0.2964, 0.314, 0.8426], ["O", 0.685, 0.6992, 0.9167], ["O", 0.6364, 0.8066, 0.6697], ["O", 0.5106, 0.0742, 0.9023], ["Zr", 0.8031, 0.8212, 0.7549], ["Zr", 0.3333, 0.3418, 0.927], ["O", 0.3374, 0.5056, 0.7232], ["O", 0.3677, 0.5415, 0.9108], ["Al", 0.6606, 0.5055, 0.7015], ["O", 0.3406, 0.1707, 0.6732], ["O", 0.6636, 0.3205, 0.6725], ["Zr", 0.9398, 0.1114, 0.7077], ["O", 0.076, 0.6805, 0.8732], ["Zr", 0.9893, 0.6504, 0.7071], ["Zr", 0.2777, 0.4704, 0.8224], ["O", 0.2647, 0.7924, 0.9138], ["O", 0.3735, 0.6786, 0.9618], ["O", 0.1689, 0.8364, 0.9625], ["O", 0.4791, 0.9881, 0.6718], ["O", 0.3899, 0.8529, 0.8492], ["O", 0.1764, 0.9626, 0.8518], ["O", 0.9431, 0.0404, 0.7536], ["Zr", 0.9734, 0.6948, 0.7971], ["O", 0.8069, 0.474, 0.7178], ["O", 0.01, 0.8212, 0.9126], ["O", 0.1811, 0.7909, 0.7946], ["O", 0.0669, 0.4793, 0.9061], ["O", 0.9302, 0.7192, 0.7489], ["O", 0.967, 0.8907, 0.7923], ["Zr", 0.494, 0.1462, 0.7063], ["O", 0.5291, 0.3992, 0.9038], ["O", 0.1664, 0.3202, 0.6723], ["O", 0.2737, 0.0895, 0.7874], ["Al", 0.8199, 0.3217, 0.6983], ["O", 0.9897, 0.0107, 0.6748], ["O", 0.4527, 0.7928, 0.7229], ["Zr", 0.5515, 0.25, 0.8789], ["Zr", 0.6601, 0.018, 0.8875], ["O", 0.9917, 0.0015, 0.9618], ["O", 0.6547, 0.6512, 0.7248], ["Zr", 0.6975, 0.5214, 0.933], ["O", 0.5012, 0.5024, 0.9604], ["O", 0.4818, 0.1795, 0.8382], ["O", 0.1623, 0.2259, 0.7315], ["O", 0.3328, 0.9417, 0.7243], ["O", 0.7521, 0.26, 0.8732], ["O", 0.5237, 0.8198, 0.9036], ["Al", 0.5907, 0.7644, 0.7072], ["Zr", 0.5142, 0.8114, 0.8176], ["O", 0.1632, 0.8041, 0.6752], ["Zr", 0.8641, 0.8925, 0.9265], ["Zr", 0.8587, 0.9086, 0.8308], ["O", 0.8477, 0.1942, 0.9636]]}, "definitions": "The barrier for holes is the channel's valence edge less the insulator's, and that for electrons is the insulator's conduction edge less the channel's. By our own rule, the glass's valence edge passes over one filled level for every 20 anions, which in oxides usually puts it 0.2 to 0.7 eV under the highest, and with nitrogen can put it further. Its conduction edge passes over up to as many empty levels that are spread over fewer than ten atoms.", "run_times": ["r²SCAN and HSE06 on the channel's crystal (8 atoms): 8 s on 16 vCPUs (Intel Xeon).", "melt, quench and vibrations of the glass with PET-MAD, 6 runs (116 atoms): 927 to 3,151 s each on 4 vCPUs (AMD EPYC, Intel Xeon).", "r²SCAN relaxation of the glass in the DFT code, 6 runs (116 atoms): 116 to 660 s each on 16 vCPUs (AMD EPYC, Intel Xeon).", "levels of the glass in the DFT code, once with HSE06 and twice with dielectric-dependent PBE0, 6 runs (116 atoms): 345 to 671 s each on 16 vCPUs (AMD EPYC, Intel Xeon).", "melt and quench of the insulator on the channel with PET-MAD, 10 runs (267 atoms): 910 to 1,683 s each on 16 vCPUs (AMD EPYC, Intel Xeon).", "r²SCAN relaxation of the stack in the DFT code, 10 runs (363 atoms): 158 to 674 s each on 16 vCPUs (AMD EPYC, Intel Xeon)."]}